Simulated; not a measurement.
{"formula": "BaWO4", "space_group": "I4_1/a", "property": "point defect", "of": {"defect": "Nb on W's site"}, "method": {"name": "r²SCAN supercell at one k-point, searched from several starting structures in PBEsol, relaxed in VASP, given its energies by single points in our DFT code, corrected for its size, and set against HSE06's band edges", "program": "VASP 6.6.1 for the supercells' structures, with our DFT code for their energies, our DFT code for the band edges and the permittivity, and pydefect 0.10.1 for the correction", "known_error": "Twenty-four acceptors' levels were 0.26 eV from measured ones on average, and mostly too deep, and localised holes were up to 0.8 eV too deep; formation energies were 0.5 eV off for Schottky and Frenkel pairs, nearly all in halides, and a like calculation of neutral oxygen vacancies was 0.8 eV off. All those tests but the oxygen vacancies' had VASP's energies for the supercells, and not our DFT code's. The cells weren't relaxed again in our DFT code, which would usually change the energies only slightly. A capture's relaxation and emission peak are more sensitive to that."}, "notes": ["Charges from +3 to −1 were calculated, in a supercell of 60 atoms whose images lie 10.9 Å apart. There, at one mean-value k-point, away from Γ, VASP relaxed 17 defect structures with PBEsol, and then, with r²SCAN, the best at each charge that the defect held. A relaxation stops, often at its first step in the second functional, once it is predicted to gain under 4 meV more in the first or 8 meV in the second, and that gain is counted. One that runs out of steps may have up to 50 meV left. The size correction (after Kumagai and Oba) uses a static permittivity of 7.6 to 9.2 by axis.", "Where Nb has a partly filled d or f shell, its levels are less sure, since r²SCAN misplaces such a shell.", "The remaining notes are on the crystal's structure and ground state.", "In a wide-gap oxide of Ti, V, Nb, Ta, Mo or W, the gap in r²SCAN is typically 0 to 15% below the measured edge of absorption, by our tests."], "caution": "Some of these results are doubtful; see the notes after them.", "structure": {"origin_choice": 2, "cell": {"a": 5.643, "c": 12.684}, "sites": [["Ba", "4a", 0, 0.25, 0.125], ["W", "4b", 0, 0.25, 0.625], ["O", "16f", 0.125, 0.0196, 0.7036]], "relaxed_in": "r²SCAN", "starting_structure": "a calculated one from the Materials Project"}, "values": {"host_band_gap_eV": 6.32, "stable_charges": [2, 1, 0, -1], "transition_levels": [{"charges": "+2/+1", "above_valence_band_eV": 0.84, "below_conduction_band_eV": 5.48}, {"charges": "+1/0", "above_valence_band_eV": null, "below_conduction_band_eV": null}, {"charges": "0/-1", "above_valence_band_eV": 1.87, "below_conduction_band_eV": 4.45, "kind": "hole localised at the defect"}], "formation_energy_with_fermi_level_at_valence_band_top_eV": {"+2": -0.13, "+1": null, "0": 1.89, "-1": 3.75}, "formation_energy_with_fermi_level_in_mid_gap_eV": 0.59, "growth_for_these_energies": {"favours_the_defect": "most", "chemical_potentials_from_elements_at_0_K_eV": {"Nb": -7.82, "W": -7.0}, "in_equilibrium_with": ["O₂ gas at 1000 K and 1 bar", "solid BaNb₂O₆ from the Materials Project", "solid Ba₅Nb₄O₁₅ from the Materials Project"]}, "unpaired_electrons": {"+2": 1, "+1": null, "0": 1, "-1": 0}, "capture_of_a_carrier": {"charge_before": 0, "captures": "electron", "zero_phonon_line_eV": 4.45, "relaxation_energy_eV": 1.01, "mean_phonon_energy_meV": 57, "huang_rhys_factor": 17.6, "classical_barrier_to_nonradiative_capture_eV": 2.95, "emission_peak_if_radiative_eV": 3.45, "emission_width_at_300_K_eV": 0.63}}, "ground_state": {"method": "r²SCAN", "program": "our DFT code", "energy_above_hull_meV_per_atom": 0, "magnetic_order": "none"}, "notes_on_the_results": {"notes": ["Aligned by the mean electrostatic potential, HSE06's valence-band top lies 0.71 eV below r²SCAN's, and its conduction-band bottom 0.42 eV above r²SCAN's, whose gap is 5.19 eV with the supercell's settings. These values leave out spin–orbit coupling, which narrows the ground state's gap by 0.05 eV. Unless it is said below, a deep level stays put while those edges move, so its depth changes by that edge's shift.", "The formation energies and levels are from single points in our DFT code with r²SCAN, at the same k-point, on the structures that VASP relaxed: the perfect cell's and the defect's at charges of +3, +2, +1, 0 and −1, and also as the trapped hole distorts it. The elements' energies are our DFT code's too, as the chemical potentials are. The structures, the spins, the orbitals that decide which states count and the relaxation that follows a capture are VASP's. So are r²SCAN's own gap and band edges above, and the energy by which the perfect crystal traps a carrier, which therefore compares only roughly with the energies here.", "The level (+1/0) isn't settled, since if the localised hole comes out too deep, it comes out too near the valence band. At the level (0/−1) the hole is localised on a single O (one with 2 Ba and 1 Nb neighbours). Its energy is taken from the orbital that it empties, in the distorted cell with that orbital filled, since r²SCAN would spread it out, and moves with the valence-band top from r²SCAN to HSE06.", "At a charge of −1, it has 4 O at 1.87 Å, where W had 4 O at 1.78 Å. At a charge of +1, it has 5 O at 1.82 to 2.16 Å, where W had 4 O at 1.78 Å, and lies 0.6 Å off the site, and 3 O atoms have moved 0.7 to 0.8 Å off their sites. At a charge of +2, with one unpaired electron and 83% of the atoms' spin on two O, it has 5 O at 1.79 to 2.14 Å, where W had 4 O at 1.78 Å, and lies 0.7 Å off the site, and 3 O atoms have moved 1.0 to 1.2 Å off their sites. At a charge of 0 the defect has the localised hole. 72% of its orbital is on one O, with 14% on another O nearby. The first O's bond to Nb, of 1.87 Å, lengthens by 0.11 Å, and its 2 bonds to Ba, of 2.67 Å, lengthen by 0.12 Å.", "At a charge of 0 the defect can capture an electron from the conduction-band bottom, which frees 4.45 eV. The atoms then move, by 3.5 amu^½ Å in mass-weighted distance, and give 1.01 eV to phonons, so the emission peaks at 3.45 eV. Of that relaxation, 0.41 eV is the correction for the cell's size, mostly for the ions' polarisation beyond it. The motion and its forces are only those within the cell. By the forces that set off that motion, the phonons' mean energy is 57 meV, and so the Huang–Rhys factor is 18. That makes the band 0.56 eV wide at half its height in the cold, and 0.63 eV at 300 K. The two states' parabolas cross 2.9 eV up, which is the classical barrier to capture without light. Any error in HSE06's gap passes into these energies. Stiff modes rule the phonons' mean energy, so the Huang–Rhys factor is a lower bound. The electron is taken from its band's edge, though by this method it first traps itself in this crystal, by 1.01 eV, which would lower the zero-phonon line by as much. In our tests in GaN, this method's emission peaks were 0.15 to 0.9 eV too low.", "By this method a hole also traps itself in the perfect crystal, by 0.60 eV, so no more than the rest of its depth binds it to the defect.", "O₂ is taken as no richer than at 1000 K and 1 bar, and all else is at 0 K. With the Fermi level near enough to the valence-band top, or less than 2.57 eV below the conduction-band bottom, its energy is below zero, so it would form until it had pushed the Fermi level back.", "The charge 0 may not be stable, since its hole moves with a band edge that may lie far beyond HSE06's. This Nb has no valence electron left to give once the defect's charge is −1, so at +1 the further holes are on the host's atoms, some of which may have formed a new bond. Only the nearest neighbours are listed, so longer bonds may be left out. In such a compound of W, HSE06's gap may be too wide as well as too narrow, and the levels' depths err with it. The edges' error also passes into the formation energies of charged states, and of those with a shallow or localised carrier.", "With two or more holes, this defect may have a lower structure than the search found, since two O atoms can then bond, and not every pair was tried. So the values that this is likeliest to change aren't given, and the others are for the structures that were found."]}, "run_times": {"this_property": ["Our DFT code, r²SCAN single point, 8 runs: from 6 s (12 atoms, 4×4×4 k-mesh) to 90 s (60 atoms, 1 k-point, spin-polarised) on 4 vCPUs, summing to 5.5 min.", "Our DFT code, HSE06 single point with band energies (12 atoms, 32 k-points, bands at 3 k-points): 44 s on 16 vCPUs (AMD EPYC).", "Our DFT code, r²SCAN single point with band energies, 2 runs (12 atoms, 5×5×5 k-mesh): 7 s (bands at 4 k-points) and 10 s (bands at 15 k-points) on 4 vCPUs.", "Our DFT code, r²SCAN DFPT Γ-point phonons, permittivity and Born charges with their ground state (12 atoms, 4×4×4 k-mesh, further k-points of its own for the field's response): 21 s on 16 vCPUs (AMD EPYC).", "pydefect, finite-size charge corrections, 24 runs: 2 to 4 s each on 4 vCPUs (AMD EPYC), summing to 64 s.", "Its runs, timed or not, include those on the perfect crystal, and any on an element, but not those behind its hull of competing phases."]}}